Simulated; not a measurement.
{"formula": "MoO(P2O7)", "space_group": "Pnma", "property": "effective masses", "method": {"name": "r²SCAN without spin–orbit coupling or phonons, as the bare bands' conductivity masses, averaged over each edge's carriers at 300 K", "program": "The DFT code and BoltzTraP2 26.3.1"}, "notes": ["A carrier's mass is the harmonic mean over directions.", "The distance to the next band is the least at one k-point, among the states within 0.1 eV of the edge.", "Values are capped at 50 mₑ. A heavier mass is only rough, and the interpolation's noise can make it far too light.", "The remaining notes are on the crystal's structure and ground state.", "The gap in r²SCAN is typically 20 to 30% too narrow, by our tests."], "caution": "Some of these results are doubtful; see the notes after them.", "values": {"electron_mass_mₑ": 1.3, "electron_masses_by_direction_mₑ": {"along b": 0.46, "along a": 29, "along c": "over 50"}, "electron_density_of_states_mass_mₑ": 5.6, "effective_density_of_conduction_states_at_300_K_per_cm3": 3.3e+20, "conduction_bottom_at": "Γ", "distance_to_the_next_conduction_band_eV": 0.0, "hole_mass_mₑ": 3.0, "hole_masses_by_direction_mₑ": {"along b": 1.1, "along a": 23, "along c": 28}, "hole_density_of_states_mass_mₑ": 5.2, "effective_density_of_valence_states_at_300_K_per_cm3": 3e+20, "valence_top_at": "Γ", "distance_to_the_next_valence_band_eV": 0.0}, "structure": {"cell": {"a": 10.708, "b": 5.213, "c": 9.882}, "sites": [["Mo", "4c", 0.1951, 0.25, 0.1257], ["P", "4c", 0.0025, 0.25, 0.8232], ["P", "4c", 0.1288, 0.25, 0.5447], ["O", "4c", 0.0241, 0.25, 0.4512], ["O", "4c", 0.075, 0.25, 0.9517], ["O", "4c", 0.0992, 0.25, 0.7033], ["O", "4c", 0.2863, 0.25, 0.2618], ["O", "8d", 0.0793, 0.512, 0.1949], ["O", "8d", 0.2192, 0.0159, 0.5309]], "relaxed_in": "r²SCAN", "starting_structure": "a calculated one from the Alexandria database"}, "ground_state": {"method": "r²SCAN", "program": "dft", "energy_above_hull_meV_per_atom": 22, "magnetic_order": "none"}, "notes_on_the_results": {"notes": ["Electrons, whose edge lies at Γ: 0.46 mₑ along b, 29.3 along a and 120 along c, with a harmonic mean of 1.34. Their density-of-states mass, with all bands and valleys, is 5.59 mₑ. At the edge's own wavevector, the next band lies 0.04 eV higher. Among the states within 0.1 eV of the edge, that vertical distance falls to zero.", "The gap of these bands, 1.30 eV, is well under HSE06's with spin–orbit coupling, 2.26, so their edges may be other states than the real ones, or have other shapes.", "The remaining notes are on the crystal's structure and ground state.", "The crystal's relaxation began in space group P2_12_12_1 with 44 atoms in the primitive cell, and ended within 0.03 Å of the higher symmetry of space group Pnma.", "The crystal lies 22 meV per atom above another structure of this formula, one from the Materials Project in space group P2_12_12."], "on_the_method": {"known_error": "We have no test on bands as narrow as its holes', whose masses depend strongly on the functional, and whose real carriers often hop as small polarons."}}, "run_times": {"this_property": ["r²SCAN single point with band energies, 6 runs (44 atoms, 24 k-points): from 14 s (bands at 28 k-points) to 59 s (bands at 320 k-points) on 16 vCPUs (AMD EPYC), summing to 3.9 min.", "BoltzTraP2, band interpolation and Boltzmann transport (44 atoms, 6 bands, 415 irreducible k-points): 8 s on 4 vCPUs (AMD EPYC).", "Together these used 62 vCPU-minutes."]}}